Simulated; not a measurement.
{"formula": "CaLaCrTaO6", "space_group": "Pc", "property": "band gap and magnetic moments under pressure", "method": {"name": "r²SCAN+U (U = 1 eV on Cr), from cells of slightly less and more volume with the shape and atoms relaxed, at 0 K", "program": "dft", "known_error": "In our tests of r²SCAN on nine mostly stiff crystals without moments, the gap's dE/d ln V was on average 1.0 eV from the measured one and its dE/dP 7 meV per GPa, though a soft crystal's error per GPa can be many times that, and those tests say nothing of a magnet's slopes."}, "notes": ["The slopes leave out spin–orbit coupling, which can change them.", "The remaining notes are on the crystal's structure and ground state.", "In our tests on oxides, the gap in r²SCAN with a U missed measured ones by 0.5 eV on average, and was about as often too wide as too narrow.", "r²SCAN+U can choose the wrong magnetic order, or give one to a crystal that really has none."], "caution": "The crystal's structure or ground state is in some doubt; see the notes after the results.", "structure": {"cell": {"a": 5.443, "b": 5.569, "c": 10.038, "beta": 122.27}, "sites": [["Ca", "2a", 0, 0.2034, 0], ["La", "2a", 0.4506, 0.2894, 0.4918], ["Cr", "2a", 0.2186, 0.2522, 0.7452], ["Ta", "2a", 0.7205, 0.2472, 0.2443], ["O", "2a", 0.0519, 0.0328, 0.2951], ["O", "2a", 0.3879, 0.458, 0.1977], ["O", "2a", 0.4461, 0.0306, 0.683], ["O", "2a", 0.6153, 0.2868, 0.026], ["O", "2a", 0.8431, 0.2063, 0.468], ["O", "2a", 0.9922, 0.4697, 0.8105]], "relaxed_in": "r²SCAN+U (U = 1 eV on Cr)", "starting_structure": "a calculated one from the Materials Project"}, "values": {"gap_slope_with_pressure_meV_per_GPa": -89.8, "gap_slope_with_log_volume_eV": 10.6, "least_direct_gap_slope_with_log_volume_eV": 10.3, "log_moment_slope_with_log_volume": 0.26, "hydrostatic_bulk_modulus_GPa": 118}, "ground_state": {"method": "r²SCAN+U", "program": "dft", "energy_above_hull_meV_per_atom": 70, "band_gap_eV": 1.56, "band_gap_with_spin_orbit_eV": 1.54, "magnetic_order": "antiferromagnetic"}, "notes_on_the_results": {"notes": ["With 2% less and more volume (steps of 0.02 in ln V), and the shape and atoms relaxed, in the same magnetic order, the pressure changes by +2.53 and −2.20 GPa, which is a bulk modulus of 118 GPa. Each 1% of volume changes a by 0.10%, b by 0.17% and c by 0.56%, and the angles too.", "The r²SCAN+U gap changes by −218 meV when squeezed and by +207 meV when stretched, so dE/d ln V is 10.62 eV and dE/dP is −89.8 meV per GPa.", "The least direct gap changes by −211 meV when squeezed and by +200 meV when stretched, so its dE/d ln V is 10.26 eV and its dE/dP is −86.8 meV per GPa.", "The integral of the spin density's size, which is 0.40 μB per atom, changes by −0.56% when squeezed and by +0.50% when stretched, so d ln m/d ln V is 0.26.", "The remaining notes are on the crystal's structure and ground state.", "The lowest calculated mixture of competing phases rests on the fitted energy of Cr, with which that metal's compounds are usually off by 0.1 eV for each of its atoms, and seldom by over 0.3. Alloys and other metal-rich compounds of Cr are left out in r²SCAN+U, and one of them might lower the mixture."]}, "run_times": {"this_property": ["r²SCAN+U relaxation in a fixed cell, 9 runs (40 atoms, 75 k-points, spin-polarised): from 2.2 min (3 steps) to 5.0 min (5 steps) on 16 vCPUs (AMD EPYC), summing to 30 min.", "r²SCAN+U single point with band energies, 3 runs (40 atoms, 75 k-points, bands at 33 k-points, spin-polarised): 85 s to 1.9 min each on 16 vCPUs (AMD EPYC), summing to 5.0 min.", "Together these used 9.4 vCPU-hours."]}}